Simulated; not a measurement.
{"formula": "Ca5Mg4", "space_group": "I4/mmm", "property": "Bader charges", "method": {"name": "r²SCAN, with Bader's analysis of the density", "program": "our DFT code", "known_error": "In our tests on over 100 crystals, our DFT code's and VASP's mean charges of an element differed by 0.01 e in the median, and by about 0.3 e at most, in perchlorates, where our DFT code's match a calculation with all the electrons."}, "notes": ["Sites are numbered by element in the order of the structure's list, and are given only where an element's atoms differ by 0.05 e or more.", "A Bader charge is not an oxidation state: in a salt it's usually smaller, and in an alloy it also counts how the atoms share the space.", "Our own script averages the atoms' charges, and gives any maximum of the density on a bond between two like atoms of a non-metal or metalloid to those atoms.", "Electrons between the atoms, as in an electride, count as an atom's unless the density has a maximum there."], "structure": {"cell": {"a": 10.54, "c": 5.219}, "sites": [["Ca", "2a", 0, 0, 0], ["Ca", "8h", 0.3275, 0.3275, 0], ["Mg", "8i", 0.3511, 0, 0]], "relaxed_in": "r²SCAN", "starting_structure": "a calculated one from the Alexandria database"}, "values": {"mean_charges_e": {"Ca": 1.07, "Mg": -1.1}, "charges_of_unlike_sites_e": {"Ca1": 1.11, "Ca2": 1.06}, "mean_basin_volumes_Å3": {"Ca": 20.4, "Mg": 43.6}, "electrons_outside_the_atoms_per_formula_unit": 0.96}, "ground_state": {"method": "r²SCAN", "program": "our DFT code", "energy_above_hull_meV_per_atom": 77, "magnetic_order": "none"}, "notes_on_the_results": {"notes": ["The density has maxima away from the nuclei, whose 0.96 electrons per formula unit belong to no atom.", "The basins leave out 5% of the cell, where the density is under 0.001 electrons per bohr³ or belongs to no atom.", "The remaining notes are on the crystal's structure and ground state.", "Another structure of this formula, one from Alexandria in space group C2/m, lies 29 meV per atom below the crystal."]}, "run_times": {"this_property": ["Our DFT code, r²SCAN single point with Bader charges (9 atoms, 320 k-points): 32 s on 4 vCPUs (Intel Xeon)."]}}